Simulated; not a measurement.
{"formula": "MnSnF4", "space_group": "P-1", "property": "lattice thermal conductivity", "of": {"temperature_K": 300}, "method": {"name": "harmonic phonons by finite displacements in r²SCAN+U", "program": "Our DFT code for the forces and phonopy 4.13 for the interpolation, with our own scripts for the force constants and sums", "known_error": "In our tests of r²SCAN, 11 of 136 crystals with a measured structure had an imaginary mode, and in 7 crystals whose lowest mode was at 20i to 73i cm⁻¹, VASP's lay within 9 cm⁻¹ of it."}, "notes": ["Wavevectors q are in the reciprocal axes of the conventional cell.", "The values leave out spin–orbit coupling.", "The remaining notes are on the crystal's structure and ground state.", "In our tests on five chlorides and bromides, the gap in r²SCAN with a U was up to 1.5 eV too narrow. We have tested no fluoride, whose gap may be several eV too narrow.", "r²SCAN+U can choose the wrong magnetic order, or give one to a crystal that really has none."], "values": {"conductivity_W_per_m_K": null}, "structure": {"cell": {"a": 5.192, "b": 5.552, "c": 6.847, "alpha": 71.22, "beta": 70.49, "gamma": 89.35}, "sites": [["Mn", "1a", 0, 0, 0], ["Mn", "1e", 0.5, 0.5, 0], ["Sn", "2i", 0.2253, 0.7336, 0.5615], ["F", "2i", 0.0246, 0.9883, 0.3095], ["F", "2i", 0.173, 0.4597, 0.3108], ["F", "2i", 0.2303, 0.3664, 0.8691], ["F", "2i", 0.3569, 0.8411, 0.8656]], "relaxed_in": "r²SCAN+U (U = 1.7 eV on Mn)", "starting_structure": "a calculated one from the Alexandria database"}, "ground_state": {"method": "r²SCAN+U", "program": "our DFT code", "energy_above_hull_meV_per_atom": 18, "magnetic_order": "antiferromagnetic"}, "notes_on_the_results": {"notes": ["No conductivity was calculated, since the Boltzmann equation needs every phonon to be real.", "There are imaginary modes at 1 of the 8 wavevectors that were calculated. The lowest calculated mode is 13i cm⁻¹ at q = (1/2, 1/2, 0). It has 81% of its kinetic energy on Sn and 16% on F. So the crystal would probably distort at 0 K, unless zero-point motion prevents it. Heat can make such a structure stable, which harmonic phonons can't show."]}, "run_times": {"this_property": ["Our DFT code, r²SCAN+U single point, 178 runs (spin-polarised): from 8 s (24 atoms, 48 k-points) to 38 s (48 atoms, 24 k-points) on 16 vCPUs (AMD EPYC), summing to 70 min.", "Our DFT code, PBEsol+U single point, 2 runs (24 atoms, spin-polarised): 9 s (32 k-points) and 19 s (128 k-points) on 16 vCPUs (AMD EPYC).", "Our DFT code, PBEsol+U relaxation (24 atoms, 32 k-points, spin-polarised, 7 steps): 23 s on 16 vCPUs (AMD EPYC).", "Our DFT code, PBEsol+U single point with band energies, 2 runs (24 atoms, 128 k-points, spin-polarised): 22 s (bands at 7 k-points) and 36 s (bands at 106 k-points) on 16 vCPUs (AMD EPYC).", "Our DFT code, PBEsol+U DFPT permittivity and Born charges with their ground state (24 atoms, 32 k-points, further k-points of its own for the field's response, spin-polarised): 54 s on 16 vCPUs (AMD EPYC).", "phonopy, phonon spectrum and thermal properties from given force constants (12 atoms): 17 s on 4 vCPUs (Intel Xeon).", "phonopy, phonon density of states from given force constants (12 atoms): 6 s on 4 vCPUs (Intel Xeon).", "Together these used 20 vCPU-hours."]}}